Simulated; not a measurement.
{"formula": "SrCr5Se8", "space_group": "Cm", "property": "magnetic moments under pressure", "method": {"name": "r²SCAN, from cells of slightly less and more volume with the shape and atoms relaxed, at 0 K", "program": "dft", "known_error": "In our tests of r²SCAN on three strongly magnetic metals, the net moment's fall with pressure was within 12% of the measured one in two of them, but three times too small in YFe₂, and in 29 crystals whose d ln m/d ln V was 1 or more, another meta-GGA found no magnetic order in half, and typically differed by a factor of two in the rest."}, "notes": ["r²SCAN can give V, Cr or Mn moments that are too large, or that the real metal lacks, and may then make it far too soft. In one test, on ten metals in which a third or more of the atoms were of those elements and had at least 1 μB, three bulk moduli were 24 to 43% below the measured ones, and the rest within 18%.", "The remaining notes are on the crystal's structure and ground state.", "Without a U, r²SCAN can turn an insulating sulfide or selenide with moments into a metal, as r²SCAN did GaV₄S₈ in our tests, though most such metals had no gap in HSE06 either.", "r²SCAN can give a metal moments that are too large, or that the real one lacks, and can choose the wrong order.", "r²SCAN's large moments on Cr made several metals' volumes over 5% too large in our tests."], "structure": {"cell": {"a": 19.244, "b": 3.746, "c": 8.815, "beta": 107.01}, "sites": [["Sr", "2a", 0, 0, 0], ["Cr", "2a", 0.1212, 0, 0.4781], ["Cr", "2a", 0.1715, 0, 0.8477], ["Cr", "2a", 0.4653, 0, 0.5169], ["Cr", "2a", 0.7628, 0, 0.1884], ["Cr", "2a", 0.812, 0, 0.5618], ["Se", "2a", 0.0411, 0, 0.669], ["Se", "2a", 0.2324, 0, 0.3736], ["Se", "2a", 0.2958, 0, 0.0332], ["Se", "2a", 0.3917, 0, 0.7228], ["Se", "2a", 0.5402, 0, 0.3154], ["Se", "2a", 0.635, 0, 0.0078], ["Se", "2a", 0.7014, 0, 0.6714], ["Se", "2a", 0.8884, 0, 0.373]], "relaxed_in": "r²SCAN", "starting_structure": "a calculated one from the Alexandria database"}, "values": {"log_moment_slope_with_log_volume": 0.35, "hydrostatic_bulk_modulus_GPa": 53.1}, "ground_state": {"method": "r²SCAN", "program": "dft", "energy_above_hull_meV_per_atom": 46, "magnetic_order": "ferromagnetic"}, "notes_on_the_results": {"notes": ["With 2% less and more volume (steps of 0.02 in ln V), and the shape and atoms relaxed, in the same magnetic order, the pressure changes by +1.09 and −1.03 GPa, which is a bulk modulus of 53.1 GPa. Each 1% of volume changes a by 0.47%, b by 0.25% and c by 0.37%, and the angles too.", "The integral of the spin density's size, which is 1.33 μB per atom, changes by −0.68% when squeezed and by +0.71% when stretched, so d ln m/d ln V is 0.35. The net moment doesn't change.", "The remaining notes are on the crystal's structure and ground state.", "The ground state's Fermi level lies about 0.2 eV above a gap of about 0.3 eV, with 1 electron between them for every 14 atoms."]}, "run_times": {"this_property": ["r²SCAN relaxation in a fixed cell, 9 runs (14 atoms, 405 k-points, spin-polarised): from 3.3 min (4 steps) to 7.7 min (5 steps) on 16 vCPUs (Intel Xeon), summing to 42 min."]}}